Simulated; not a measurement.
{"formula": "CsPtHCl6", "space_group": "P1", "property": "band gap", "method": {"name": "HSE06, without phonons or spin–orbit coupling, but for the values that name the coupling", "program": "dft", "known_error": "We have no test on such crystals, and in our tests on nine compounds of Pd, Pt or Ir without moments, none an oxide, fluoride or chloride, HSE06 missed the measured gap by 0.3 eV on average, either way."}, "notes": ["If this gap lies between the filled and the empty d levels of Pt, excitations within that shell can absorb light far below it.", "HSE06's band edges were sought on its k-mesh, at points where the ground state's bands lie at or near their edges, and where its own levels pointed to a narrower gap. So a place that symmetry doesn't fix is usually taken from those bands, and is only rough.", "The change that spin–orbit coupling makes to the gap is from HSE06 made self-consistent with it.", "Coordinates of k are in the reciprocal axes of the conventional cell."], "caution": "The crystal's structure or ground state is in some doubt; see the notes after the results.", "structure": {"cell": {"a": 5.982, "b": 6.616, "c": 7.221, "alpha": 105.27, "beta": 92.04, "gamma": 116.04}, "sites": [["Cs", "1a", 0, 0, 0], ["Pt", "1a", 0.7444, 0.2049, 0.5426], ["H", "1a", 0.2668, 0.2269, 0.5493], ["Cl", "1a", 0.5178, 0.4214, 0.5796], ["Cl", "1a", 0.4711, 0.9368, 0.2527], ["Cl", "1a", 0.4902, 0.9721, 0.7208], ["Cl", "1a", 0.9967, 0.4444, 0.3699], ["Cl", "1a", 1.023, 0.4662, 0.8328], ["Cl", "1a", 0.9704, 0.9929, 0.5019]], "relaxed_in": "r²SCAN+rVV10", "starting_structure": "a calculated one from the Alexandria database"}, "values": {"band_gap_eV": 2.82, "gap_type": "indirect", "valence_top_at": "near k = (0.25, 0.25, −0.48)", "conduction_bottom_at": "zone-boundary point k = (0.5, −0.5, 0)", "least_direct_gap_eV": 2.92, "least_direct_gap_at": "zone-boundary point k = (0.5, 0, −0.5)", "band_gap_with_spin_orbit_eV": 2.82, "least_direct_gap_with_spin_orbit_eV": 2.95}, "ground_state": {"method": "r²SCAN+rVV10", "program": "dft", "energy_above_hull_meV_per_atom": 55, "band_gap_eV": 1.72, "band_gap_with_spin_orbit_eV": 1.71, "magnetic_order": "none"}, "notes_on_the_results": {"notes": ["The remaining notes are on the crystal's structure and ground state.", "The crystal's relaxation moved far from the starting structure.", "Started from a learned potential's guess instead, DFT relaxes the crystal into another form, with space group Cm and 27.07 Å³ per atom, which is 9 meV per atom lower, and which the energy above the hull doesn't count."]}, "run_times": {"this_property": ["HSE06 single point with band energies, 2 runs (9 atoms): 18 s (18 k-points, bands at 3 k-points) and 37 s (48 k-points, bands at 6 k-points) on 16 vCPUs.", "HSE06+SOC single point with band energies (9 atoms, 18 k-points, bands at 3 k-points): 1.9 min on 16 vCPUs (Intel Xeon).", "Together these used 45 vCPU-minutes."]}}